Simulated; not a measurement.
{"subject": "Diffusion of one W adatom on Cu(111) under 1.5% of biaxial compression", "series": ["Adatoms on Cu(111) under 1.5% of biaxial compression, in which the adatom changes", "W adatoms on Cu(111), under strain, in which the biaxial strain changes"], "substrate": "The cell has Cu₆₄ and one adatom, in 9.92 × 9.92 Å at 60°, and is 21.7 Å high. It was cut from the fcc crystal (a = 3.561 Å in r²SCAN+rVV10), with close-packed rows along x, and its lowest 32 atoms are held. The clean slab was relaxed in each semilocal method, also from one random shake, which found nothing lower by over 0.02 eV. No other reconstruction was tried, whatever the real face does.", "method": {"r²SCAN+rVV10": "Plane-wave PAW in the DFT code, with a cutoff of 450 eV (the middle of a smooth one), 3 × 3 k-points centred on Γ, Gaussian smearing of 0.15 eV extrapolated to zero, and a dipole correction. Spin is collinear, with a free moment. Each site and saddle is converged to 0.03 eV/Å on DFT's own forces, and each saddle's DFT curvature along its path is negative or nearly zero, unless a doubt says otherwise. Forces had an SCF tolerance of 1e-6 eV an atom, which is looser than the default. Each energy had the default, and the program's search for lower electronic states.", "PBEsol": "Converged in the same way at its own lattice constant (+0.1%), with a cutoff of 420 eV. Its points began at r²SCAN+rVV10's, and it had no search of its own for other sites or paths.", "RPBE": "Converged in the same way at its own lattice constant (+3.2%), with a cutoff of 420 eV. Its points began at r²SCAN+rVV10's, and it had no search of its own for other sites or paths.", "search": "The learned potential PET-MAD-S v1.6.0 and then PET-OMat-S v1.0.0, corrected to this case's 23 r²SCAN+rVV10 points, proposed the structures. From 6 unlike places it found 2 sites and traced 2 paths between sites, and 6 exchanges with one surface atom, of which DFT followed the lowest if it came within about 0.6 eV of the hops. Every energy here is DFT's, but which sites a saddle joins, and the stability of each point in other directions, rest on that corrected potential. An exchange that DFT didn't follow can still end far below the adatom's lowest site.", "left_out": "The energies have no zero-point or thermal part, and no spin–orbit coupling. The cell is neutral, and the surface has no defects but those named."}, "known_errors": ["No measurement on a strained, capped, alloyed or partly covered metal was compared. Against 87 measured barriers on flat faces, mostly of metals, r²SCAN+rVV10's median error is 26% (0.08 eV), more often too high than too low, which misses our mark of 20%. Between cases that share an adatom or a substrate and differ by over 0.1 eV, it has the right order in 169 of 186 pairs, with a mean error of 47% of the mean difference. The measurements have errors too, and those of different laboratories sometimes differ severalfold. On the 67 that all three have, the median errors are 25% in r²SCAN+rVV10, 26% in PBEsol and 19% in RPBE.", "Against 26 measured adsorption energies of metal atoms, nearly all on metals, r²SCAN+rVV10's median error is 26% (0.53 eV; always guessing the measured median gives 15%), and it binds too strongly in 21. That misses our mark of 10%.", "A harder search from other starts, begun on another potential, was made for 24 random cases of this sort. It changed none of 31 barriers by over 0.03 eV, and 2 more had a value in only one of the searches. Rearranged structures are only met by chance, and it met one over 0.1 eV below the usual search's lowest in 1 of those cases. In one its lowest site was 1.6 eV (20%) higher.", "In 15 random cases on flat metals, two more layers with a finer k-mesh and more vacuum changed barriers by a mean of 0.01 eV (2% of their mean size) and at most 0.03 eV, and adsorption energies by a mean of 0.04 eV (1% or less of their mean size) and at most 0.14 eV. In 1 case the larger cell gave no barrier. In one more the two cells' lowest sites were unlike structures, 2.8 eV apart.", "In 11 random cases on flat metals, a wider cell changed barriers by a mean of 0.01 eV (3% of their mean size) and at most 0.07 eV, and adsorption energies by a mean of 0.04 eV (1% of their mean size) and at most 0.11 eV. In one more the two cells' lowest sites were unlike structures, 1.1 eV apart."], "meanings": "An adsorption energy is from the clean slab and the free atom, and is negative where the atom binds. A barrier for hopping is the highest saddle on the lowest route that was found from the adatom's lowest site to a copy of it, less that site's energy. A structure counts as rearranged, and not as a site, if an atom of the slab has left its place, or if the adatom lies over 2 Å below where it would touch the slab from above (by covalent radii).", "energies_eV": {"barrier for hopping, in the easiest direction": {"r²SCAN+rVV10": 0.018, "PBEsol": 0.033, "RPBE": 0.018}, "adsorption energy": {"r²SCAN+rVV10": -3.119, "PBEsol": -3.553, "RPBE": -2.556}}, "agreement_between_methods": ["The barrier for hopping spans 0.015 eV among these 3 methods, or 65% of their mean size.", "The adsorption energy spans 0.997 eV among these 3 methods, or 32% of their mean size.", "They agree on the sign of each energy that more than one of them gives."], "rates_per_second": {"about": "At 25, 100, 250 and 400 °C, for crossing one copy of that saddle from the site that its barrier counts from, by transition-state theory with no tunnelling or recrossing. Every method takes r²SCAN+rVV10's prefactors, which treat the adatom alone, on a held slab, as a quantum harmonic oscillator. The prefactors haven't been checked against measurements, and an error of 0.1 eV in a barrier changes a rate 49-fold at 25 °C and 5.6-fold at 400 °C.", "hopping, in the easiest direction": {"prefactor": "1.3e12, 1.3e12, 1.3e12, 1.3e12 (from vibrations of 1.1, 1.8 and 3.5 THz at the site, and 1.6 and 3.4 THz across the saddle)", "note": "The barrier is under 3 kT from 25 °C in r²SCAN+rVV10, PBEsol and RPBE. The motion is then no longer by separate hops, and the rate is only a scale.", "r²SCAN+rVV10": "6.3e11, 7.3e11, 8.5e11, 9.3e11", "PBEsol": "3.5e11, 4.6e11, 6.1e11, 7.2e11", "RPBE": "6.3e11, 7.3e11, 8.5e11, 9.3e11", "fastest_over_slowest": "1.8, 1.6, 1.4, 1.3"}}, "routes_in_r²SCAN+rVV10": {"barrier for hopping, in the easiest direction": "Routes of this height span the whole plane. On the corrected potential one of them has 2 moves, of 0.5 and 1.9 Å, and advances by (-1.2, -2.1) Å."}, "sites_and_saddles_in_r²SCAN+rVV10": {"lowest site": {"place": "0.3 Å from an fcc hollow (above no atom of the second layer)", "nearest_neighbours_A": "2 Cu at 2.46, 1 Cu at 2.59", "height_over_the_clean_slab's_outermost_atom_A": 1.97, "most_displaced_atom_of_the_slab": "Cu, by 0.12 Å", "adatom's_Bader_charge_e": 0.28, "adatom's_Hirshfeld_moment_muB": 3.77, "cell's_moment_muB": 4.65, "change_in_the_work_function_eV": -0.69, "atoms_around_the_adatom_A": "W 0.00 0.00 0.00; Cu -1.30 -0.43 -2.04; Cu 1.31 -0.43 -2.04; Cu 0.00 1.74 -1.92; Cu 0.00 -2.51 -1.86; Cu -2.47 1.74 -1.92; Cu 2.48 1.74 -1.92; Cu -2.49 -2.57 -1.95; Cu 2.49 -2.56 -1.96; Cu 0.00 -1.13 -4.04"}, "saddle of the hop": {"energy_over_the_lowest_site_eV": 0.018, "place": "an hcp hollow (above an atom of the second layer)", "nearest_neighbours_A": "1 Cu at 2.47, 2 Cu at 2.51", "height_over_the_clean_slab's_outermost_atom_A": 1.98, "most_displaced_atom_of_the_slab": "Cu, by 0.08 Å", "adatom's_Bader_charge_e": 0.29, "adatom's_Hirshfeld_moment_muB": 3.79, "cell's_moment_muB": 4.64, "change_in_the_work_function_eV": -0.7, "adatom's_rough_share_of_the_motion_along_the_path": 0.79, "atoms_around_the_adatom_A": "W 0.00 0.00 0.00; Cu -1.21 0.71 -2.04; Cu 0.09 -1.51 -2.00; Cu 1.36 0.69 -1.99; Cu -2.38 -1.46 -1.91; Cu 0.08 2.81 -1.92; Cu 2.55 -1.47 -1.93; Cu 0.08 -0.04 -4.06"}}, "clean_surface": {"work_function_eV": {"r²SCAN+rVV10": 4.97, "PBEsol": 4.97, "RPBE": 4.64}, "top_layer's_d_band_centre_from_the_Fermi_level_eV": {"r²SCAN+rVV10": {"Cu": -2.69}}}, "free_atom": {"moment_muB": {"r²SCAN+rVV10": 6.0, "PBEsol": 6.0, "RPBE": 6.0}, "note": "Each is that method's lowest state, while the real atom has 4 unpaired electrons (by ASE's table)."}, "run_times": ["r²SCAN+rVV10 relaxation of a bulk metal in the DFT code (1 atoms): 8 s on 8 vCPUs (AMD EPYC).", "r²SCAN+rVV10 relaxation of a clean slab (64 atoms): 375 s on 16 vCPUs (AMD EPYC).", "search for sites and paths on the learned potential PET-MAD-S v1.6.0 (65 atoms): 193 s on 8 vCPUs (Intel Xeon).", "r²SCAN+rVV10 single points that steer the search in the DFT code, 4 runs (65 atoms): 114 to 214 s each on 16 vCPUs (AMD EPYC, AMD EPYC 9755, Intel Xeon).", "search for sites and paths on the learned potential PET-OMat-S v1.0.0, corrected to the DFT points so far, 6 runs (65 atoms): 79 to 260 s each on 8 vCPUs (AMD EPYC, Intel Xeon).", "r²SCAN+rVV10 points that settle a minimum, and its search for lower states, in the DFT code, 3 runs (65 atoms): 374 to 1,120 s each on 16 vCPUs (Intel Xeon, Intel Xeon 6975P-C).", "r²SCAN+rVV10 points that settle a saddle, and its search for lower states, in the DFT code, 2 runs (65 atoms): 380 to 827 s each on 16 vCPUs (AMD EPYC).", "r²SCAN+rVV10 single point of a clean slab, with the search for lower states, in the DFT code (64 atoms): 268 s on 16 vCPUs (AMD EPYC).", "r²SCAN+rVV10 states of a free atom in the DFT code (1 atoms): 31 s on 8 vCPUs (AMD EPYC).", "r²SCAN+rVV10 single points for the adatom's vibrations in the DFT code, 2 runs (65 atoms): 346 to 1,455 s each on 16 vCPUs (AMD EPYC, Intel Xeon).", "PBEsol relaxation of a bulk metal in the DFT code (1 atoms): 7 s on 8 vCPUs (AMD EPYC).", "PBEsol relaxation of a clean slab, 2 runs (64 atoms): 14 to 215 s each on 16 vCPUs (AMD EPYC).", "PBEsol single point of a clean slab, with the search for lower states, in the DFT code (64 atoms): 183 s on 16 vCPUs (AMD EPYC).", "PBEsol states of a free atom in the DFT code (1 atoms): 13 s on 8 vCPUs (AMD EPYC).", "PBEsol points that settle a saddle, and its search for lower states, in the DFT code, 2 runs (65 atoms): 347 to 571 s each on 16 vCPUs (Intel Xeon).", "PBEsol points that settle a minimum, and its search for lower states, in the DFT code, 2 runs (65 atoms): 346 to 1,273 s each on 16 vCPUs (AMD EPYC, Intel Xeon).", "RPBE relaxation of a bulk metal in the DFT code (1 atoms): 6 s on 8 vCPUs (AMD EPYC).", "RPBE relaxation of a clean slab, 2 runs (64 atoms): 24 to 195 s each on 16 vCPUs (AMD EPYC).", "RPBE single point of a clean slab, with the search for lower states, in the DFT code (64 atoms): 233 s on 16 vCPUs (AMD EPYC).", "RPBE states of a free atom in the DFT code (1 atoms): 13 s on 8 vCPUs (AMD EPYC).", "RPBE points that settle a saddle, and its search for lower states, in the DFT code, 2 runs (65 atoms): 232 to 380 s each on 16 vCPUs (AMD EPYC, Intel Xeon).", "RPBE points that settle a minimum, and its search for lower states, in the DFT code, 2 runs (65 atoms): 322 to 350 s each on 16 vCPUs (AMD EPYC, Intel Xeon)."]}